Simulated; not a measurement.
{"formula": "BaP4Te2", "space_group": "Pnma", "property": "point defect", "of": {"defect": "S on P's site", "site": ["P", "4c", 0.0967, 0.25, 0.6659]}, "method": {"name": "r²SCAN+rVV10 supercell at one k-point, searched from several starting structures in PBEsol, corrected for its size, and set against HSE06's band edges", "program": "VASP 6.6.1, with our DFT code for the band edges and the permittivity, and pydefect 0.10.1 for the correction"}, "notes": ["Charges from +1 to −1 were calculated, in a supercell of 56 atoms whose images lie 9.6 Å apart. There, at one mean-value k-point, away from Γ, VASP relaxed 13 defect structures with PBEsol, and then, with r²SCAN+rVV10, the best at each charge that the defect held. A relaxation stops, often at its first step in the second functional, once it is predicted to gain under 4 meV more in the first or 8 meV in the second, and that gain is counted. One that runs out of steps may have up to 50 meV left. The size correction (after Kumagai and Oba) uses a static permittivity of 12.2 to 19.5 by axis. Of three sites it is on the one that is lowest at a charge of +1, by 0.48 and 0.55 eV in PBEsol. Its other charges were started only there, and on another site its levels may differ.", "Only the nearest neighbours are listed, so longer bonds may be left out.", "The remaining notes are on the crystal's structure and ground state.", "The gap in r²SCAN+rVV10 is typically 20 to 30% too narrow, by our tests."], "values": {"host_band_gap_eV": 1.7, "stable_charges": [1, -1], "further_charges_may_be_stable": true, "transition_levels": [{"charges": "+1/-1", "above_valence_band_eV": 0.95, "below_conduction_band_eV": 0.75}], "formation_energy_with_fermi_level_at_valence_band_top_eV": {"+1": 0.46, "0": 1.5, "-1": 2.35}, "formation_energy_with_fermi_level_in_mid_gap_eV": 1.31, "growth_for_these_energies": {"favours_the_defect": "most", "chemical_potentials_from_elements_at_0_K_eV": {"S": -0.84, "P": 0.0}, "in_equilibrium_with": ["elemental Te", "solid Ba₂P₂S₆ from the Materials Project"]}, "capture_of_a_carrier": {"charge_before": -1, "captures": "hole", "zero_phonon_line_eV": 0.86, "relaxation_energy_eV": 0.31, "mean_phonon_energy_meV": 17, "huang_rhys_factor": 18.2, "classical_barrier_to_nonradiative_capture_eV": 0.23, "emission_peak_if_radiative_eV": 0.54, "emission_width_at_300_K_eV": 0.31}}, "structure": {"cell": {"a": 16.564, "b": 6.498, "c": 7.095}, "sites": [["Ba", "4c", 0.1621, 0.25, 0.1003], ["P", "4c", 0.0967, 0.25, 0.6659], ["P", "4c", 0.3785, 0.25, 0.1206], ["P", "8d", 0.0651, 0.0063, 0.4619], ["Te", "4c", 0.2473, 0.25, 0.5952], ["Te", "4c", 0.4373, 0.25, 0.4404]], "relaxed_in": "r²SCAN+rVV10", "starting_structure": "a measured one from the Crystallography Open Database"}, "ground_state": {"method": "r²SCAN+rVV10", "program": "our DFT code", "energy_above_hull_meV_per_atom": 0, "magnetic_order": "none"}, "notes_on_the_results": {"notes": ["Aligned by the mean electrostatic potential, HSE06's valence-band top lies 0.24 eV below r²SCAN+rVV10's, and its conduction-band bottom 0.16 eV above r²SCAN+rVV10's, whose gap is 1.30 eV with the supercell's settings. These values leave out spin–orbit coupling, which narrows the ground state's gap by 0.04 eV. Unless it is said below, a deep level stays put while those edges move, so its depth changes by that edge's shift.", "The level (+1/−1) takes more than one electron at once, but there the charge 0 lies 0.09 eV higher, so near that a negative U isn't shown.", "At a charge of +1, it has 2 P at 2.16 Å, where P had 2 P at 2.21 Å and 1 Te at 2.54 Å (of which 1 Te is now 3.00 Å away). At a charge of −1, it has 1 P at 2.08 Å and 1 Te at 2.67 Å, where P had 2 P at 2.21 Å and 1 Te at 2.54 Å (of which 1 P is now 3.17 Å away), and lies 0.3 Å off the site, and one P atom has moved 0.7 Å away from the defect's site.", "At a charge of −1 the defect can capture a hole from the valence-band top, which frees 0.86 eV. The atoms then move, by 4.2 amu^½ Å in mass-weighted distance, and give 0.31 eV to phonons, so the emission peaks at 0.54 eV. Of that relaxation, 0.04 eV is the correction for the cell's size, mostly for the ions' polarisation beyond it. The motion and its forces are only those within the cell. By the forces that set off that motion, the phonons' mean energy is 17 meV, and so the Huang–Rhys factor is 18. That makes the band 0.17 eV wide at half its height in the cold, and 0.31 eV at 300 K. The two states' parabolas cross 0.23 eV up, which is the classical barrier to capture without light. Any error in HSE06's gap passes into these energies. This capture is at the level (0/−1), 0.86 eV above the valence-band top and 0.85 eV below the conduction-band bottom. That isn't among the levels above, since the state at a charge of 0 misses being stable by 0.09 eV where it comes nearest. In that state, with one unpaired electron and 70% of the atoms' spin on one P and one S, it has 1 P at 2.09 Å, where P had 2 P at 2.21 Å and 1 Te at 2.54 Å (of which 1 P is now 2.67 Å away and 1 Te is now 2.79 Å away). Stiff modes rule the phonons' mean energy, so the Huang–Rhys factor is a lower bound. In our tests in GaN, this method's emission peaks were 0.15 to 0.9 eV too low."], "on_the_method": {"known_error": "Twenty donors' levels were 0.15 eV from measured ones on average, but the seven deeper than 0.1 eV were 0.4 off and the worst 1.4; formation energies were 0.5 eV off for Schottky and Frenkel pairs, nearly all in halides, and a like calculation of neutral oxygen vacancies was 0.8 eV off."}}, "run_times": {"this_property": ["Our DFT code, r²SCAN single point (28 atoms, 18 k-points): 19 s on 4 vCPUs (AMD EPYC).", "Our DFT code, r²SCAN single point (28 atoms, 60 k-points): 16 s on 16 vCPUs (AMD EPYC).", "Our DFT code, r²SCAN single point with band energies, 3 runs (28 atoms, 18 k-points): from 12 s (bands at 11 k-points) to 20 s (bands at 37 k-points) on 16 vCPUs, summing to 47 s.", "Our DFT code, HSE06 single point with band energies (28 atoms, 18 k-points, bands at 3 k-points): 4.2 min on 32 vCPUs (Intel Xeon).", "Our DFT code, r²SCAN single point with band energies (28 atoms, 24 k-points, bands at 4 k-points): 15 s on 16 vCPUs (Intel Xeon).", "Our DFT code, r²SCAN DFPT Γ-point phonons, permittivity and Born charges with their ground state (28 atoms, 32 k-points, further k-points of its own for the field's response): 5.5 min on 16 vCPUs (Intel Xeon).", "pydefect, finite-size charge corrections, 13 runs: 2 to 4 s each on 4 vCPUs, summing to 31 s.", "Its runs, timed or not, include those on the perfect crystal, and any on an element, but not those behind its hull of competing phases."]}}